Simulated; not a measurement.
{"formula": "Na2Ca2(CO3)3", "space_group": "Amm2", "property": "Seebeck coefficient against doping and temperature", "of": {"carriers": "holes"}, "method": {"name": "Boltzmann equation at a constant relaxation time, on HSE06's bands with spin–orbit coupling, as our own script fitted them to its levels and r²SCAN's", "program": "The DFT code and BoltzTraP2 26.3.1", "known_error": "In our only tests with gaps over 1 eV in r²SCAN, on three oxides and TiCoSb, whose gaps reach 2.2 eV, it fell short of all 14 measured coefficients, typically by a third."}, "notes": ["BoltzTraP2 interpolated the bands from 94 k-points that symmetry leaves distinct, and misses further points near the edges by about 1 meV.", "Each mass is that of one parabolic band with as many holes and the same conductivity or Seebeck coefficient.", "The values without an axis are for grains of all orientations side by side.", "While one sign of carrier conducts, the coefficient depends on how the relaxation time changes with energy, and not on its length. The second set of values has scattering in proportion to the density of states, which in doped crystals missed measurements by more, nearly always falling short, and sometimes had the wrong sign.", "Doping only moves the Fermi level in the static crystal's bands, which is crude at 10²¹ per cm³. Phonon drag and polarons are left out, and whether the crystal can be so doped or so heated isn't calculated.", "The remaining notes are on the crystal's structure and ground state.", "The gap in r²SCAN is typically 20 to 30% too narrow, by our tests."], "caution": "Some of these results are doubtful; see the notes after them.", "structure": {"cell": {"a": 4.945, "b": 11.005, "c": 7.072}, "sites": [["Na", "2a", 0, 0, 0], ["Na", "2b", 0.5, 0, 0.3114], ["Ca", "4d", 0, 0.2162, 0.3846], ["C", "2a", 0, 0, 0.6123], ["C", "4e", 0.5, 0.2051, 0.0576], ["O", "2a", 0, 0, 0.4273], ["O", "4d", 0, 0.1018, 0.6992], ["O", "4e", 0.5, 0.1957, 0.4636], ["O", "8f", 0.2735, 0.1547, 0.1023]], "relaxed_in": "r²SCAN", "starting_structure": "a measured one from the Crystallography Open Database"}, "values": {"net_doping_per_cm3": [1e+18, 1e+19, 1e+20, 1e+21], "seebeck_coefficient_microvolt_per_K": {"300 K": [646, 448, 255, 94], "600 K": [731, 532, 335, 148], "900 K": [772, 574, 376, 182]}, "seebeck_coefficient_with_scattering_by_density_of_states_microvolt_per_K": {"300 K": [585, 388, 198, 57], "600 K": [680, 482, 286, 110], "900 K": [729, 531, 333, 144]}, "seebeck_coefficient_by_axis_microvolt_per_K": {"a": {"300 K": [652, 454, 262, 104], "600 K": [742, 544, 347, 159], "900 K": [782, 584, 386, 191]}, "b": {"300 K": [647, 449, 256, 83], "600 K": [717, 518, 321, 126], "900 K": [753, 555, 357, 161]}, "c": {"300 K": [622, 424, 230, 56], "600 K": [690, 492, 294, 102], "900 K": [732, 534, 336, 142]}}, "conductivity_over_relaxation_time_1e18_per_ohm_m_s": {"300 K": [0.0098, 0.098, 0.97, 8.4], "600 K": [0.0082, 0.082, 0.81, 7.3], "900 K": [0.0068, 0.068, 0.68, 6.2]}, "conductivity_over_relaxation_time_by_axis_1e18_per_ohm_m_s": {"a": {"300 K": [0.019, 0.19, 1.9, 18], "600 K": [0.018, 0.17, 1.7, 16], "900 K": [0.015, 0.15, 1.5, 14]}, "b": {"300 K": [0.0043, 0.043, 0.42, 3.7], "600 K": [0.0034, 0.034, 0.33, 2.8], "900 K": [0.0026, 0.026, 0.26, 2.2]}, "c": {"300 K": [0.0058, 0.058, 0.56, 3.6], "600 K": [0.0037, 0.037, 0.36, 2.6], "900 K": [0.0026, 0.026, 0.25, 2.0]}}, "fermi_level_below_the_valence_band_top_eV": {"300 K": [-0.13, -0.07, -0.01, 0.09], "600 K": [-0.32, -0.2, -0.08, 0.07], "900 K": [-0.53, -0.35, -0.17, 0.03]}, "conductivity_mass_in_electron_masses": {"300 K": [2.9, 2.9, 2.9, 3.4], "600 K": [3.4, 3.4, 3.5, 3.9], "900 K": [4.1, 4.1, 4.2, 4.6]}, "seebeck_mass_in_electron_masses": {"300 K": [3.3, 3.3, 3.3, 3.3], "600 K": [3.1, 3.1, 3.1, 3.0], "900 K": [2.9, 2.9, 2.9, 2.7]}, "highest_power_factor_over_relaxation_time_1e10_W_per_m_K2_s": {"300 K": 8.4, "600 K": 16, "900 K": 20}, "doping_at_that_power_factor_per_cm3": {"300 K": 5e+20, "600 K": 7e+20, "900 K": 1e+21}, "seebeck_coefficient_at_that_power_factor_microvolt_per_K": {"300 K": 141, "600 K": 171, "900 K": 182}, "gap_of_these_bands_eV": 6.66}, "ground_state": {"method": "r²SCAN", "program": "dft", "energy_above_hull_meV_per_atom": 0, "magnetic_order": "none"}, "notes_on_the_results": {"notes": ["The bands are r²SCAN's, corrected by a fit to HSE06's own levels at 42 k-points. Near the edges the fit misses a point that is left out of it by about 2 meV, on average.", "The bands have a gap of 6.66 eV, against a gap of 5.44 eV in r²SCAN with spin–orbit coupling.", "Within 0.3 eV of their top, the valence bands have maxima at Γ (one valley).", "The highest power factor is sought among the dopings of 10¹⁷ to 10²¹ per cm³ that give the coefficient the carriers' own sign, and leave the Fermi level within 0.5 eV of the gap. At 900 K it is still rising at one of those limits."]}, "run_times": {"this_property": ["r²SCAN+SOC single point with band energies, 4 runs (16 atoms, 48 k-points): from 10 s (bands at 12 k-points) to 33 s (bands at 73 k-points) on 16 vCPUs (AMD EPYC), summing to 71 s.", "Gaussian-process model of a hybrid's correction to the bands, 3 runs: 1 to 2 s each on 4 vCPUs (AMD EPYC), summing to 5 s.", "HSE06+SOC single point with band energies, 2 runs (16 atoms, 36 k-points, light settings): 1.8 min (bands at 12 k-points) and 2.4 min (bands at 18 k-points) on 16 vCPUs (AMD EPYC).", "BoltzTraP2, band interpolation and Boltzmann transport (16 atoms, 16 bands, 94 irreducible k-points): 4 s on 4 vCPUs (AMD EPYC).", "BoltzTraP2, band interpolation and search for valleys (16 atoms, 16 bands, 94 irreducible k-points): 2 s on 4 vCPUs (AMD EPYC).", "Together these used 86 vCPU-minutes."]}}